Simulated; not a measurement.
{"formula": "Ga8As7N", "space_group": "F-43m", "property": "Seebeck coefficient against doping and temperature", "of": {"carriers": "electrons"}, "method": {"name": "Boltzmann equation at a constant relaxation time, on r²SCAN's bands with spin–orbit coupling", "program": "The DFT code and BoltzTraP2 26.3.1", "known_error": "In our tests on six undoped semimetals at 300 K, it had the wrong sign in four, and missed the measured coefficients by 9 to 177 μV/K. In later tests with the DFT code on ScAs and WSi₂, whose bands overlap by over 1 eV, it had the right signs, and missed their small coefficients by up to 7 μV/K. Our only test on a doped crystal whose bands overlap by over 0.1 eV in r²SCAN was Cu₃SbSe₄, which is really a semiconductor, and there it missed measured coefficients by up to 340 μV/K."}, "notes": ["BoltzTraP2 interpolated the bands from 146 k-points that symmetry leaves distinct, and misses further points near the edges by about 1 meV.", "Each mass is that of one parabolic band with as many electrons and the same conductivity or Seebeck coefficient. Those are of the electrons alone, and count the undoped crystal's own among them.", "While one sign of carrier conducts, the coefficient depends on how the relaxation time changes with energy, and not on its length. The second set of values has scattering in proportion to the density of states, which in doped crystals missed measurements by more, nearly always falling short, and sometimes had the wrong sign. Among undoped semimetals it had the measured sign in CoSi, NbP, NbAs, TaAs and ScAs, but on r²SCAN's bands not in Fe₂VAl.", "Doping only moves the Fermi level in the static crystal's bands, which is crude at 10²¹ per cm³. Phonon drag and polarons are left out, and whether the crystal can be so doped or so heated isn't calculated."], "caution": "Some of these results are doubtful; see the notes after them.", "values": {"net_doping_per_cm3": [1e+18, 1e+19, 1e+20, 1e+21], "seebeck_coefficient_microvolt_per_K": {"300 K": [-38, -45, -61, -12], "600 K": [-10, -14, -44, -25], "900 K": [6, 3, -26, -37]}, "seebeck_coefficient_with_scattering_by_density_of_states_microvolt_per_K": {"300 K": [-62, -67, -94, 2], "600 K": [-91, -93, -100, 4], "900 K": [-90, -91, -90, 1]}, "conductivity_over_relaxation_time_1e18_per_ohm_m_s": {"300 K": [7.6, 7.9, 11, 55], "600 K": [12, 13, 14, 55], "900 K": [17, 17, 18, 54]}, "undoped_seebeck_coefficient_microvolt_per_K": {"300 K": -38, "600 K": -9, "900 K": 6}, "undoped_seebeck_coefficient_with_scattering_by_density_of_states_microvolt_per_K": {"300 K": -62, "600 K": -91, "900 K": -90}, "undoped_conductivity_over_relaxation_time_1e18_per_ohm_m_s": {"300 K": 7.6, "600 K": 12, "900 K": 17}, "undoped_carriers_of_each_sign_per_cm3": {"300 K": 4.6e+19, "600 K": 9.2e+19, "900 K": 1.4e+20}, "fermi_level_above_the_conduction_band_bottom_eV": {"300 K": [0.02, 0.03, 0.06, 0.59], "600 K": [0.03, 0.03, 0.07, 0.59], "900 K": [0.05, 0.05, 0.09, 0.58]}, "conductivity_mass_in_electron_masses": {"300 K": [0.29, 0.29, 0.33, 0.51], "600 K": [0.35, 0.35, 0.37, 0.51], "900 K": [0.38, 0.38, 0.39, 0.52]}, "seebeck_mass_in_electron_masses": {"300 K": [0.97, 0.96, 0.79, 0.41], "600 K": [0.67, 0.67, 0.61, 0.42], "900 K": [0.55, 0.55, 0.52, 0.42]}, "highest_power_factor_over_relaxation_time_1e10_W_per_m_K2_s": {"300 K": 4.3, "600 K": 5.5, "900 K": 8.4}, "doping_at_that_power_factor_per_cm3": {"300 K": 9e+19, "600 K": 3e+20, "900 K": 5e+20}, "seebeck_coefficient_at_that_power_factor_microvolt_per_K": {"300 K": -62, "600 K": -52, "900 K": -52}, "overlap_of_these_bands_eV": 0.14}, "structure": {"cell": {"a": 11.057}, "sites": [["Ga", "16e", 0.1259, 0.1259, 0.1259], ["Ga", "16e", 0.6107, 0.6107, 0.6107], ["As", "4a", 0, 0, 0], ["As", "24g", 0.501, 0.25, 0.25], ["N", "4b", 0.5, 0.5, 0.5]], "relaxed_in": "r²SCAN", "starting_structure": "an ordered model of a disordered alloy, made by putting other elements into a structure from the Materials Project or the Crystallography Open Database and relaxing it with the learned potential PET-OMat"}, "ground_state": {"method": "r²SCAN", "program": "dft", "energy_above_hull_meV_per_atom": 135, "magnetic_order": "none"}, "notes_on_the_results": {"notes": ["The undoped crystal's own electrons and holes change the coefficient by 10 μV/K or more up to 10²⁰ per cm³ at 300 K, up to 10²⁰ at 600 K and up to 10²⁰ at 900 K, and the second set's often at heavier doping and lower temperature too. Those values, of which some even have their sign reversed, hang on the overlap, and on giving electrons and holes the same relaxation time. r²SCAN can close a real gap. HSE06 gives these bands no gap.", "The bands have an overlap of 0.14 eV, against an overlap of 0.11 eV without spin–orbit coupling. A narrow gap or an overlap can change much with the method, and these results with it.", "Within 0.3 eV of their bottom, the conduction bands have minima at a point near k = (0.22, 0, 0) (6 valleys) and at a point near k = (0.17, 0.17, 0.17) (8 valleys, 0.02 eV higher). Here k is in the reciprocal axes of the conventional cell. Valleys with a barrier of under 15 meV between them count as one.", "If the real crystal has a gap, even HSE06 may leave it too narrow or closed, since the structure was relaxed without one, which can move the bonds that set it.", "The undoped values hang on the overlap, and the coefficient above all on the assumption that electrons and holes have the same relaxation time. At 900 K the two sets disagree even in its sign, so the bands alone don't settle it.", "The highest power factor is sought among the dopings of 10¹⁷ to 10²¹ per cm³ that give the coefficient the carriers' own sign, and leave the Fermi level within 0.5 eV of the overlap. At 300, 600 and 900 K its coefficient is under 100 μV/K in size, so the carriers' own conduction of heat would leave a poor thermoelectric.", "The remaining notes are on the crystal's structure and ground state.", "The ground state's bands, in r²SCAN, touch or overlap only slightly, and that functional can close a real gap."]}, "run_times": {"this_property": ["r²SCAN+SOC single point with band energies, 4 runs (16 atoms, 6×6×6 k-mesh): from 32 s (bands at 10 k-points) to 77 s (bands at 71 k-points) on 16 vCPUs (AMD EPYC), summing to 3.9 min.", "BoltzTraP2, band interpolation and Boltzmann transport (16 atoms, 16 bands, 146 irreducible k-points): 7 s on 4 vCPUs (AMD EPYC).", "BoltzTraP2, band interpolation and search for valleys (16 atoms, 16 bands, 146 irreducible k-points): 6 s on 4 vCPUs (AMD EPYC).", "Together these used 64 vCPU-minutes."]}}